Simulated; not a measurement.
{"formula": "AgTeSe3", "space_group": "C2/m", "property": "optical response and colour of a metal", "method": {"name": "r²SCAN+rVV10", "program": "dft", "known_error": "In our tests on 21 metals, its reflectance near 633 nm missed the measured one by 4 percentage points in the median, but by 19 to 28 in copper, TiN and AuAl₂, and in an earlier test by 38 in VN."}, "notes": ["The spectrum is that of independent particles, without local fields or spin–orbit coupling. The free electrons' damping isn't calculated, but taken as 0.1 eV. The transitions between bands are smeared by 0.1 eV, and their lifetimes, which would smooth peaks and dips, are left out.", "A reflectance is a flat surface's at normal incidence, and the colour is that of its mirror reflection in daylight. They and ε are means over polarisations. The film is free-standing and has that mean ε, and the sunlight is AM1.5G. The sphere is far smaller than the wavelength, and a value for a range is a mean over photon energy. The dip is the lowest clear local minimum from 390 to 750 nm, and its place is only rough.", "The lowest plasmon is taken as the first energy at which ε₁ rises through zero with an ε₂ under 2, or under 5 if that zero is sharp. The strongest peak of energy loss can lie far higher. Over 8 eV ε₁ often grazes zero, so the plasmon can be many eV wide, and another zero could have counted. Its energy hasn't been tested against measurement."], "caution": "The crystal's structure or ground state is in some doubt; see the notes after the results.", "structure": {"cell": {"a": 19.036, "b": 4.69, "c": 6.425, "beta": 82.03}, "sites": [["Ag", "4i", 0.0381, 0, 0.2796], ["Te", "4i", 0.3448, 0, 0.2134], ["Se", "4i", 0.0897, 0, 0.8553], ["Se", "4i", 0.3029, 0, 0.8383], ["Se", "4i", 0.4127, 0, 0.6183]], "relaxed_in": "r²SCAN+rVV10", "starting_structure": "a calculated one from the Alexandria database"}, "values": {"unscreened_plasma_energy_of_free_electrons_eV": 2.75, "least_unscreened_plasma_energy_over_polarisations_eV": 0.54, "polarisation_of_plasmon_and_onset": "in the direction in which the crystal conducts best", "lowest_plasmon_eV": 16.21, "interband_onset_eV": null, "reflectance_percent": {"450 nm": 38, "550 nm": 36, "633 nm": 32, "650 nm": 32}, "permittivity_at_633_nm": {"ε1": 11, "ε2": 5.2}, "dip_in_reflectance": {"wavelength_nm": 660, "reflectance_percent": 32}, "interband_ε2": {"0.5 eV": 5.5, "0.75 eV": 4.1, "1 eV": 3.6, "1.25 eV": 3.2, "1.5 eV": 3.4, "2 eV": 5.3, "3 eV": 11, "5 eV": 5.6}, "colour_CIELAB": {"L*": 66, "a*": -3, "b*": -3, "C*": 5}, "sunlight_absorbed_by_an_opaque_piece_percent": 62, "daylight_through_a_10_nm_film_percent": 40, "width_of_hyperbolic_range_eV": 0.89, "absorption_of_a_small_sphere_in_water_um2_per_um3": {"400 to 700 nm": 11, "700 to 1350 nm": 7.0}, "mean_interband_ε2_from_800_to_2500_nm": 3.8}, "ground_state": {"method": "r²SCAN+rVV10", "program": "dft", "energy_above_hull_meV_per_atom": 93, "magnetic_order": "none"}, "notes_on_the_results": {"notes": ["The free electrons' plasma energy is 2.75 eV (4.6 along b, 1.0 at 24° from a and 0.5 at 16° from c). The plasmon is given for light polarised in the direction in which the crystal conducts best. That polarisation's ε₁ first rises through zero at 1.57 eV, but with an ε₂ of 5.1 that is too damped to count as a plasmon. The lowest zero that is sharp, or has little loss, is the plasmon at 16.21 eV.", "Up to 8 eV, the mean ε₂ of the transitions between bands has a local peak of 13 at 2.6 eV. For light polarised in the direction in which the crystal conducts best, the ε₂ of the transitions between bands is already over 1 at 0.3 eV, the lowest energy that is looked at, so no onset is given. A clear window, in which it stays under 1 just above the plasmon, is looked for only where the plasmon lies under 5 eV.", "At 633 nm, by axis, ε is 3.6 + 5.6i along b, 9.5 + 4.8i at 19° from a and 19 + 5.2i at 11° from c. Depending on the polarisation, the reflectance runs from 26 to 41%, a contrast of 15 points.", "Between 0.5 and 5 eV, a small sphere of it in water absorbs with its most prominent peak at 1.47 eV, where its cross-section for each volume is 9.8 μm² per μm³ and ε is −1.7 + 5.4i for the polarisation that absorbs most. By 5 eV that cross-section has risen further, to 60. The sphere's plasmon needs ε₁ near −3.5 and a small ε₂.", "From 0.3 eV, the lowest energy that is looked at, to 1.19 eV the crystal is hyperbolic: ε₁ is negative for one polarisation and positive for another, and in both larger in size than ε₂. The loss matters least at 0.64 eV, where ε is −43 + 17i along b and 14 + 1.5i at 23° from c. Its upper end is set by the negative ε₁, and just beyond it ε is −5.9 + 6.2i along b.", "r²SCAN+rVV10 puts the filled d bands of Ag too high, so any transitions from them begin too low, in a true metal by some tenths of an eV. Local fields would change ε most for light polarised perpendicular to its layers. Its free electrons move almost only along one direction. Such a metal often opens a gap by a Peierls distortion, which needs a larger cell or less symmetry than the relaxation allows.", "The remaining notes are on the crystal's structure and ground state.", "The crystal's relaxation moved far from the starting structure."]}, "run_times": {"this_property": ["r²SCAN+rVV10 single point with independent-particle optics (10 atoms, 240 k-points, 120-point k-mesh for the optics, 162 bands, k·p interpolation between the k-points): 79 s on 16 vCPUs (Intel Xeon)."]}}